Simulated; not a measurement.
{"formula": "RbKHfTe3", "space_group": "P2_1/m", "property": "electric field gradients and quadrupole couplings", "method": {"name": "r²SCAN+rVV10", "program": "dft", "known_error": "In our tests on 74 crystals, 83 quadrupole couplings of various elements lay typically 10% from the measured ones, and within 25% four times in five, though small ones can be far off."}, "notes": ["The gradients are for atoms at rest. Vzz is the tensor's principal value of largest size. A coupling is the size of eQVzz/h, for the isotope's tabulated quadrupole moment Q (Stone, IAEA, INDC(NDS)-0833, 2021). A site's number counts its element's sites in the structure's order.", "Spin–orbit coupling is left out, which can move the gradients at and beside Hf and Te. In our tests it moved some heavy elements' by next to nothing, and Bi's in Bi₂Se₃ by over half.", "The remaining notes are on the crystal's structure and ground state.", "Without spin–orbit coupling, a narrow gap in r²SCAN+rVV10 of a compound of Sb, Te, Hg or Tl can be too wide as well as too narrow.", "With spin–orbit coupling a gap in r²SCAN+rVV10 is usually too narrow, so it needn't be nearer the real one than the gap without."], "caution": "Some of these results are doubtful; see the notes after them.", "structure": {"cell": {"a": 8.553, "b": 4.278, "c": 11.715, "beta": 95.12}, "sites": [["Rb", "2e", 0.2471, 0.25, 0.4797], ["K", "2e", 0.9205, 0.25, 0.8581], ["Hf", "2e", 0.5986, 0.25, 0.1671], ["Te", "2e", 0.3104, 0.25, 0.9894], ["Te", "2e", 0.5518, 0.25, 0.7149], ["Te", "2e", 0.8775, 0.25, 0.2997]], "relaxed_in": "r²SCAN+rVV10", "starting_structure": "a calculated one from the Open Quantum Materials Database"}, "values": {"sites": {"Rb": {"Vzz_1e21_V_per_m2": 2.87, "asymmetry": 0.77, "isotope": "87Rb", "quadrupole_coupling_size_MHz": 9.27, "highest_NQR_line_MHz": 5.07}, "K": {"Vzz_1e21_V_per_m2": -1.49, "asymmetry": 0.3, "Vzz_axis": "at 45° to its shortest bond (to Te)", "isotope": "39K", "quadrupole_coupling_size_MHz": 2.18, "highest_NQR_line_MHz": 1.1}, "Hf": {"Vzz_1e21_V_per_m2": -8.24, "asymmetry": 0.11, "isotope": "177Hf", "quadrupole_coupling_size_MHz": 671, "highest_NQR_line_MHz": 144}, "Te1": {"Vzz_1e21_V_per_m2": -5.99, "asymmetry": 0.87}, "Te2": {"Vzz_1e21_V_per_m2": -13.1, "asymmetry": 0.59}, "Te3": {"Vzz_1e21_V_per_m2": -4.88, "asymmetry": 0.61}}}, "ground_state": {"method": "r²SCAN+rVV10", "program": "dft", "energy_above_hull_meV_per_atom": 5, "magnetic_order": "none"}, "notes_on_the_results": {"notes": ["Where the asymmetry is near 1, Vzz's sign and axis say little."]}, "run_times": {"this_property": ["r²SCAN+rVV10 single point with electric field gradients (12 atoms, 100 k-points): 16 s on 16 vCPUs (Intel Xeon)."]}}